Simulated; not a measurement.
{"formula": "AgAlSeS", "space_group": "Cc", "property": "point defect", "of": {"defect": "Ni on Al's site"}, "method": {"name": "HSE06 supercell at one k-point, with the atoms held where r²SCAN left them after a search in PBEsol, and corrected for its size", "program": "VASP 6.6.1, with our DFT code for the band gap and the permittivities, and pydefect 0.10.1 for the correction", "known_error": "Twelve levels of V to Ni in five semiconductors, none an oxide or halide, lay 0.2 eV too near the valence band on average and up to 0.75."}, "notes": ["Charges from +3 to −3 were calculated, in a supercell of 48 atoms whose images lie 10.7 Å apart. There, at one mean-value k-point, away from Γ, VASP relaxed 34 defect structures with PBEsol, and then, with r²SCAN, the best at each charge that the defect held. A relaxation stops, often at its first step in the second functional, once it is predicted to gain under 4 meV more in the first or 8 meV in the second, and that gain is counted. One that runs out of steps may have up to 50 meV left. The size correction (after Kumagai and Oba) uses a static permittivity of 7.8 to 8.3 by axis.", "VASP then ran HSE06 on four of the defect's structures and on the perfect cell, with the atoms held. Those are the states that were stable in r²SCAN or might become so, with any other spin that lay lowest in PBEsol but that neither of the two could hold, and the hybrid hasn't tested any other charge. The valence-band top is the perfect cell's highest level, moved by r²SCAN's step from its k-point to the true top, and the gap of 2.7 eV is HSE06's by our DFT code.", "Where Ni has a partly filled d or f shell, its levels are less sure, since its structures and spins come from semilocal functionals, and a hybrid too can misplace such a shell.", "Only the nearest neighbours are listed, so longer bonds may be left out.", "The remaining notes are on the crystal's structure and ground state.", "r²SCAN puts Cu's and Ag's filled d levels too high, so such a compound's gap is typically 0.6 to 1.1 eV too narrow, and can close."], "caution": "Some of these results are doubtful; see the notes after them.", "structure": {"cell": {"a": 8.291, "b": 8.303, "c": 6.677, "beta": 127.36}, "sites": [["Ag", "4a", 0, 0.1414, 0], ["Al", "4a", 0.016, 0.3799, 0.5011], ["Se", "4a", 0.1545, 0.1399, 0.747], ["S", "4a", 0.1173, 0.4013, 0.2543]], "relaxed_in": "r²SCAN", "starting_structure": "a calculated one, made by putting other elements into a structure from the Materials Project or the Crystallography Open Database and relaxing it with the learned potential PET-OMat"}, "values": {"host_band_gap_eV": 2.68, "stable_charges": [0, -1], "transition_levels": [{"charges": "0/-1", "above_valence_band_eV": 0.59, "below_conduction_band_eV": 2.09}]}, "ground_state": {"method": "r²SCAN", "program": "our DFT code", "energy_above_hull_meV_per_atom": 4, "magnetic_order": "none"}, "notes_on_the_results": {"notes": ["As the Fermi level rises through the gap, the defect's charge goes from 0 to −1. (0/−1) lies 0.59 eV above the valence-band top and 2.09 eV below the conduction-band bottom. No positive state was found to be stable in the gap (though the crossing (+1/0) lies only 0.03 eV inside the valence band).", "Counting from the valence-band top, the study from r²SCAN's energies, in the same gap, has (+1/0) at 0.35 eV; (0/−1) at 1.16 eV. Not all of that study's levels are settled.", "At a charge of −1, with two unpaired electrons and 86% of the atoms' spin on one Ni, it has 2 S at 2.25 to 2.28 Å and 2 Se at 2.40 Å, where Al had 2 S at 2.27 Å and 2 Se at 2.39 Å. At a charge of 0, with three unpaired electrons and 62% of the atoms' spin on one Ni, it has 2 S at 2.23 Å and 2 Se at 2.37 Å, where Al had 2 S at 2.27 Å and 2 Se at 2.39 Å.", "HSE06 often makes so wide a gap too narrow, by a few tenths of an eV or, in the widest, by over 2 eV, so levels may lie further from one edge or both than is given, and one just inside the true gap may be missed."]}, "run_times": {"this_property": ["Our DFT code, r²SCAN single point (8 atoms, 60 k-points): 10 s on 4 vCPUs (AMD EPYC).", "Our DFT code, HSE06 single point with band energies (8 atoms, 60 k-points, bands at 3 k-points): 54 s on 16 vCPUs (AMD EPYC).", "Our DFT code, r²SCAN single point with band energies (8 atoms, 5×5×5 k-mesh, bands at 4 k-points): 14 s on 4 vCPUs (AMD EPYC).", "Our DFT code, r²SCAN DFPT Γ-point phonons, permittivity and Born charges with their ground state (8 atoms, 80 k-points, further k-points of its own for the field's response): 42 s on 16 vCPUs (AMD EPYC).", "pydefect, finite-size charge corrections, 41 runs: 2 to 3 s each on 4 vCPUs (AMD EPYC), summing to 1.8 min.", "Its runs, timed or not, include those on the perfect crystal, and the semilocal search for the defect's structures."]}}